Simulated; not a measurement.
{"formula": "MgBeSi2P4", "space_group": "I-4", "property": "relaxed structure and formation energy", "method": {"name": "r²SCAN", "program": "dft", "known_error": "On compounds other than oxides and halides in our tests, it missed measured formation enthalpies by 0.06 eV per atom and volumes by 1.6% on average. Its competing phases and elements may have used any of our builds. Put on one zero, their energies agreed within 0.13 meV per atom in nine of ten, but about one magnetic run in fifty ended in another state."}, "notes": ["A learned potential took the relaxation's first steps, and DFT finished it. No distortion of lower symmetry was looked for, except any that an order of spins or orbitals brings, so the crystal may be unstable against one.", "The hull is built from a list of measured and predicted phases of these elements, in the same method. Most of those were relaxed by a learned potential and then loosely by DFT, which in a few left the potential's cell as it was.", "A label such as Si1 counts that element's sites, in the structure's order.", "The formation energy is relative to hcp Mg, hcp Be, diamond Si and black P (measured enthalpies usually start from red P or else from white P, which lies higher).", "Our list of phases has no other structure of this formula, so none was compared.", "The gap in r²SCAN is typically 20 to 30% too narrow, by our tests."], "structure": {"cell": {"a": 5.368, "c": 10.417}, "sites": [["Mg", "2a", 0, 0, 0], ["Be", "2c", 0, 0.5, 0.25], ["Si", "2b", 0, 0, 0.5], ["Si", "2d", 0, 0.5, 0.75], ["P", "8g", 0.2288, 0.2354, 0.3657]], "relaxed_in": "r²SCAN", "before_relaxation": {"source": "a calculated one from the Open Quantum Materials Database", "space_group": "I-4", "cell": {"a": 5.377, "c": 10.456}, "sites": [["Mg", "2a", 0, 0, 0], ["Be", "2c", 0, 0.5, 0.25], ["Si", "2b", 0, 0, 0.5], ["Si", "2d", 0, 0.5, 0.75], ["P", "8g", 0.2279, 0.2371, 0.3653]]}}, "values": {"formation_energy_eV_per_atom": -0.436, "energy_above_hull_meV_per_atom": 54, "cohesive_energy_eV_per_atom": 3.98, "band_gap_eV": 1.57, "gap_is_direct": true, "least_direct_gap_eV": 1.57, "density_g_per_cm3": 2.36, "volume_Å3_per_atom": 18.76, "magnetic_order": "none", "dimensions_of_bonding": 3, "is_polar": false, "nearest_neighbours_Å": {"Be–P": 2.23, "Si–P": 2.25, "Mg–P": 2.47}, "neighbours": {"Mg": "4 P at 2.47 Å [MgP₄ tetrahedron]", "Be": "4 P at 2.23 Å [BeP₄ tetrahedron, angles 107 to 115°]", "Si1": "4 P at 2.25 Å [SiP₄ tetrahedron, angles 103 to 113°]", "Si2": "4 P at 2.27 Å [SiP₄ tetrahedron, angles 106 to 116°]", "P": "1 Be at 2.23 Å, 2 Si at 2.25 and 2.27 Å and 1 Mg at 2.47 Å"}, "shortest_distances_of_other_pairs_Å": {"Mg–Be": 3.74, "Mg–Si": 3.74, "Be–Si": 3.74, "Si–Si": 3.74}, "lowest_mixture_of_other_formulas": [{"formula": "BeSiP2", "space_group": "I-42d", "share_of_atoms": 0.5, "formation_energy_eV_per_atom": -0.453, "structure_is_from": "the Materials Project"}, {"formula": "MgSiP2", "space_group": "I-42d", "share_of_atoms": 0.5, "formation_energy_eV_per_atom": -0.527, "structure_is_from": "the Materials Project"}], "energy_above_that_mixture_meV_per_atom": 54}, "notes_on_the_results": {"notes": ["Through its 4 P, Mg shares corners with 4 Be and 8 Si. Through its 4 P, Be shares corners with 4 Mg and 8 Si. Through its 4 P, each Si shares corners with 4 Mg, 4 Be and 4 Si (Si–P–Si 112°).", "No moments survive from a start with parallel spins.", "The band gap is direct, at Γ."]}, "run_times": {"relaxation_and_ground_state": ["The learned potential PET-MAD, first guess at the structure, which DFT may not use (8 atoms): 12 s on 4 vCPUs (AMD EPYC).", "r²SCAN single point, 2 runs (8 atoms): 7 s (75 k-points, spin-polarised) and 9 s (245 k-points) on 4 vCPUs (AMD EPYC).", "r²SCAN relaxation (8 atoms, 75 k-points, 5 steps): 7 s on 4 vCPUs (AMD EPYC).", "r²SCAN single point with band energies, 2 runs (8 atoms, 75 k-points): 19 s (bands at 28 k-points) and 32 s (bands at 80 k-points) on 4 vCPUs (Intel Xeon).", "Together these used 5.7 vCPU-minutes."]}}